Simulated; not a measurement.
{"formula": "In2SnSe5", "space_group": "P1", "property": "electronic permittivity and Born charges", "method": {"name": "HSE06 perturbation theory, with the ions held, on the structure from r²SCAN+rVV10", "program": "dft", "known_error": "In our tests of HSE06 on 19 crystals without moments, the electronic permittivity was typically 2% from the measured one, and at worst 35% too low."}, "notes": ["The indices and the reflectance, at normal incidence, hold well below the gap and above the vibrations, and the polarisability is by Clausius and Mossotti's relation. A single permittivity is a mean over directions, and the single index and the reflectance follow from the mean electronic permittivity. The principal indices are listed lowest first, and the birefringence is their spread.", "Tensors have x along a and y in the plane of a and b, and a Born tensor is that of the atom at its site's listed position, with a row for each direction of the field. An element's sites are numbered in the structure's order.", "The structure's stability wasn't tested in HSE06.", "The values leave out spin–orbit coupling.", "The remaining notes are on the crystal's structure and ground state.", "The gap in r²SCAN+rVV10 is typically 20 to 30% too narrow, by our tests."], "caution": "Some of these results are doubtful; see the notes after them.", "structure": {"cell": {"a": 6.569, "b": 6.496, "c": 6.997, "alpha": 70.4, "beta": 70.43, "gamma": 69.76}, "sites": [["In", "1a", 0, 0, 0], ["In", "1a", 0.4419, 0.3858, 0.8248], ["Sn", "1a", 1.0078, 0.5874, 0.5747], ["Se", "1a", 0.0105, 0.6144, 0.9385], ["Se", "1a", 0.2162, 0.8541, 0.2907], ["Se", "1a", 0.2765, 0.1749, 0.6564], ["Se", "1a", 0.6005, 0.213, 0.1382], ["Se", "1a", 0.6604, 0.6114, 0.4888]], "relaxed_in": "r²SCAN+rVV10", "starting_structure": "a calculated one from the Alexandria database"}, "values": {"electronic_permittivity": 6.27, "refractive_index": 2.5, "principal_refractive_indices": [2.279, 2.544, 2.672], "birefringence": 0.393, "reflectance_below_the_gap": 0.184, "electronic_polarisability_Å3_per_formula_unit": 38.9, "electronic_permittivity_tensor": [[7.03, 0.04, 0.27], [0.04, 5.44, -0.51], [0.27, -0.51, 6.33]], "born_charges_e": [{"site": "In1", "mean": 2.95, "tensor": [[2.65, -0.18, -0.49], [0.31, 3.31, -0.87], [0.54, 0.18, 2.9]]}, {"site": "In2", "mean": 2.62, "tensor": [[3.64, 0.38, 0], [-0.53, 1.89, -0.65], [0.15, -0.43, 2.32]]}, {"site": "Sn", "mean": 2.87, "tensor": [[3.18, -0.09, 1.13], [0.16, 2.22, -0.04], [-0.17, -0.97, 3.2]]}, {"site": "Se1", "mean": -1.93, "tensor": [[-1.83, -0.02, -0.54], [0.01, -2.32, -0.5], [-0.58, -0.5, -1.64]]}, {"site": "Se2", "mean": -1.62, "tensor": [[-1.29, 0.26, -0.73], [0.1, -1.08, 0.49], [-0.5, 0.57, -2.49]]}, {"site": "Se3", "mean": -1.85, "tensor": [[-2.18, -0.26, -0.08], [-0.31, -1.89, 0.78], [0.04, 0.67, -1.49]]}, {"site": "Se4", "mean": -1.65, "tensor": [[-2.22, 0.5, -0.08], [0.58, -1.33, 0.49], [-0.21, 0.23, -1.41]]}, {"site": "Se5", "mean": -1.38, "tensor": [[-1.95, -0.59, 0.79], [-0.31, -0.79, 0.3], [0.72, 0.25, -1.39]]}]}, "ground_state": {"method": "r²SCAN+rVV10", "program": "dft", "energy_above_hull_meV_per_atom": 112, "magnetic_order": "none"}, "notes_on_the_results": {"notes": ["Where the gap without exact exchange is narrow or closed, as it is here, HSE06's electronic permittivity can be far off."]}, "run_times": {"this_property": ["HSE06 single point (8 atoms, 36 k-points): 25 s on 16 vCPUs (AMD EPYC).", "HSE06 DFPT permittivity and Born charges with their ground state (8 atoms, 36 k-points, 6×6×6 k-mesh for the field's response in a reduced basis, 640-point k-mesh for the sum of the electric susceptibility, 2×2×2 k-mesh for the exact exchange in that response): 21 min on 32 vCPUs (Intel Xeon).", "Together these used 11 vCPU-hours."]}}